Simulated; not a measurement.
{"formula": "NaCaLuH6", "space_group": "P-6", "property": "refractive index and optical absorption", "method": {"name": "r²SCAN by independent particles, moved to HSE06's gap, without excitons, local fields, phonons or spin–orbit coupling", "program": "dft", "known_error": "In our tests on 54 crystals with direct gaps over 1.2 eV, it missed the refractive index measured below the gap by 3% on average, while Abbe numbers were about a quarter too high, and absorption near the edge was often only half the measured."}, "notes": ["The remaining notes are on the crystal's structure and ground state.", "The gap in r²SCAN is typically 20 to 30% too narrow, by our tests."], "values": {"refractive_index_at_long_wavelengths": 1.99, "electronic_permittivity": 3.97, "refractive_index_at_589_nm": 2.06, "birefringence_at_long_wavelengths": 0.007, "birefringence_at_589_nm": 0.0, "abbe_number": 21, "onset_of_direct_absorption_at_1_per_μm_eV": 4.79, "onset_above_band_gap_eV": 0.56, "onset_of_direct_absorption_at_10_per_μm_eV": 4.84, "direct_absorption_at_589_nm_per_μm": 0, "efficiency_of_an_ideal_solar_cell_0.5_μm_thick_by_direct_absorption_percent": 0.0}, "structure": {"cell": {"a": 5.748, "c": 3.382}, "sites": [["Na", "1a", 0, 0, 0], ["Ca", "1c", "1/3", "2/3", 0], ["Lu", "1f", "2/3", "1/3", 0.5], ["H", "3j", 0.4281, 0.1033, 0], ["H", "3k", 0.059, 0.6895, 0.5]], "relaxed_in": "r²SCAN", "starting_structure": "a calculated one, made by putting other elements into a structure from the Materials Project or the Crystallography Open Database and relaxing it with the learned potential PET-OMat"}, "ground_state": {"method": "r²SCAN", "program": "dft", "energy_above_hull_meV_per_atom": 0, "magnetic_order": "none"}, "notes_on_the_results": {"notes": ["Every transition is moved up by 0.69 eV, which makes the least direct gap 4.79 eV, as in HSE06. The band gap in HSE06 is 4.23 eV, and without phonons nothing is absorbed between the two.", "The transition across r²SCAN's least direct gap, at M, is allowed: its Kane energy 2|p|²/m is 2.64 eV, as a mean over polarisations (4.0 across c and 0.00 along c).", "The polarisations' onsets lie close together: their spread, from where one reaches 1 per μm to where all do, is 0.08 eV.", "Up to 12 eV, the mean ε₂, smoothed by 0.1 eV, has peaks of 6.0 at 5.6 eV and 4.0 at 9.5 eV.", "The onsets share the error of HSE06's gap. In our tests on crystals other than halides to which it gave 4 to 6 eV, HSE06 missed 14 measured band gaps by 0.4 eV on average, nearly always too narrow, and 28 edges of absorption by as much, either way."]}, "run_times": {"this_property": ["HSE06 single point with band energies (9 atoms, 96 k-points, bands at 5 k-points): 9 s on 16 vCPUs (AMD EPYC).", "r²SCAN single point with independent-particle optics (9 atoms, 200 k-points, 59 bands, k·p interpolation between the k-points): 15 s on 4 vCPUs (Intel Xeon).", "r²SCAN single point with independent-particle optics (9 atoms, 200 k-points, 1 k-point for the optics, 25 empty bands): 11 s on 4 vCPUs (Intel Xeon).", "Together these used 4.1 vCPU-minutes."]}}